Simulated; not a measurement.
{"formula": "InSbCl6", "space_group": "P3", "property": "orbital make-up of the electronic states", "method": {"name": "r²SCAN+rVV10, with Löwdin's projections of the states", "program": "our DFT code", "known_error": "In our tests on 61 crystals, our DFT code and VASP agreed within 0.05 eV on a centre and 1 point on a share nine times in ten, but another choice of orbitals often changes a share by 10 to 60% of itself, and typically moves a centre by 0.1 eV, or by 0.3 for an early metal's d and 0.7 for a metal's p."}, "notes": ["Our DFT code projects the states on free atoms' orbitals, made orthogonal by Löwdin's method, and our own script averages over energy, so counts and shares are approximate.", "A shell's centre is the mean energy of the middle 80% of its filled states, over all its element's atoms, and its marks are the means around their 10% and 90% points. Its count includes its share of the bonds, so a formally empty shell has one too.", "Energies are from the valence-band top, and states are counted down to −17 eV. A shell may have gaps between its marks, so its centre is a mean and needn't be a level. Weight in a distant band can pull a mark far out, and the centre too.", "The shares of the highest filled and the lowest empty state are means over any states that are degenerate with them. Those within 0.3 eV can differ, since a flatter band nearby can outweigh that state.", "The rest of the states lies in shells that aren't named, such as most elements' outer s, or in no orbital, as between the atoms.", "These states are calculated without spin–orbit coupling, which would split In 5p and Sb 5p.", "The remaining notes are on the crystal's structure and ground state.", "The crystal's structure is within 0.1 Å of space group P312.", "The gap of a halide in r²SCAN+rVV10 is typically 25 to 35% too narrow, by our tests."], "caution": "The crystal's structure or ground state is in some doubt; see the notes after the results.", "structure": {"cell": {"a": 6.58, "c": 5.986}, "sites": [["In", "1a", 0, 0, 0], ["Sb", "1b", "1/3", "2/3", 0.0006], ["Cl", "3d", 0.0026, 0.6868, 0.2434], ["Cl", "3d", 0.0088, 0.3187, 0.7545]], "relaxed_in": "r²SCAN+rVV10", "starting_structure": "a calculated one from the Open Quantum Materials Database"}, "values": {"filled_shells": {"In 5s": {"electrons_per_atom": 0.8, "centre_eV": -7.07, "lower_mark_eV": -15.5, "upper_mark_eV": -5.5}, "In 5p": {"electrons_per_atom": 1.4, "centre_eV": null, "lower_mark_eV": null, "upper_mark_eV": -3.1}, "Sb 5s": {"electrons_per_atom": 2.0, "centre_eV": -7.07, "lower_mark_eV": -11.3, "upper_mark_eV": -0.2}, "Sb 5p": {"electrons_per_atom": 1.9, "centre_eV": null, "lower_mark_eV": null, "upper_mark_eV": -3.1}, "Cl 3p": {"electrons_per_atom": 5.4, "centre_eV": -2.49, "lower_mark_eV": -4.6, "upper_mark_eV": -1.3}}, "shares_within_0.3_eV_of_the_valence_band_top_percent": {"Cl 3p": 75, "Sb 5s": 23, "the rest": 1}, "shares_within_0.3_eV_of_the_conduction_band_bottom_percent": {"In 5s": 49, "Cl 3p": 35, "Sb 5p": 6, "In 5p": 1, "the rest": 8}, "shares_of_the_highest_filled_state_percent": {"Cl 3p": 75, "Sb 5s": 23, "the rest": 1}, "shares_of_the_lowest_empty_state_percent": {"In 5s": 55, "Cl 3p": 34, "the rest": 11}}, "ground_state": {"method": "r²SCAN+rVV10", "program": "our DFT code", "energy_above_hull_meV_per_atom": 51, "magnetic_order": "none"}, "notes_on_the_results": {"notes": ["Part of In 5p lies far down, among the s bands, which pull its lower mark down to −15.1 eV, and can pull its centre too, which comes out at −8.42 eV, so neither is given as a value.", "Part of Sb 5p lies far down, among the s bands, which pull its lower mark down to −14.9 eV, and can pull its centre too, which comes out at −5.17 eV, so neither is given as a value.", "The remaining notes are on the crystal's structure and ground state.", "The crystal's relaxation began in space group P1 with 8 atoms in the primitive cell, and ended within 0.03 Å of the higher symmetry of space group P3.", "Started from a learned potential's guess instead, DFT relaxes the crystal into another form, with space group P1 and 27.91 Å³ per atom, which is 4 meV per atom lower."]}, "run_times": {"this_property": ["Our DFT code, r²SCAN+rVV10 single point with density of states (8 atoms, 5×5×5 k-mesh, 10×10×10 k-mesh for the density of states): 97 s on 16 vCPUs (Intel Xeon)."]}}